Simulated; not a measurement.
{"formula": "CrNiSb2", "space_group": "P-3m1", "property": "optical response and colour of a metal", "method": {"name": "r²SCAN", "program": "dft", "known_error": "In our tests on 21 metals, its reflectance near 633 nm missed the measured one by 4 percentage points in the median, but by 19 to 28 in copper, TiN and AuAl₂, and in an earlier test by 38 in VN."}, "notes": ["The spectrum is that of independent particles, without local fields or spin–orbit coupling. The free electrons' damping isn't calculated, but taken as 0.1 eV. The transitions between bands are smeared by 0.1 eV, and their lifetimes, which would smooth peaks and dips, are left out.", "A reflectance is a flat surface's at normal incidence, and the colour is that of its mirror reflection in daylight. They and ε are means over polarisations. The film is free-standing and has that mean ε, and the sunlight is AM1.5G. The sphere is far smaller than the wavelength, and a value for a range is a mean over photon energy. The dip is the lowest clear local minimum from 390 to 750 nm, and its place is only rough.", "These are the figures of the magnetic order that is given, and can change much with that order. The plasma energy and colour can be far off if the moments are false.", "The lowest plasmon is taken as the first energy at which ε₁ rises through zero with an ε₂ under 2, or under 5 if that zero is sharp. The strongest peak of energy loss can lie far higher. Over 8 eV ε₁ often grazes zero, so the plasmon can be many eV wide, and another zero could have counted. Its energy hasn't been tested against measurement.", "The remaining notes are on the crystal's structure and ground state.", "r²SCAN puts the magnetic metals Cr, Fe and Co too low in energy beside many of their compounds, so one that has been made can seem unstable, most of all where that element is among its competing phases.", "r²SCAN can give a metal moments that are too large, or that the real one lacks, and can choose the wrong order."], "values": {"unscreened_plasma_energy_of_free_electrons_eV": 3.7, "least_unscreened_plasma_energy_over_polarisations_eV": 2.79, "polarisation_of_plasmon_and_onset": "across c", "lowest_plasmon_eV": 16.57, "interband_onset_eV": null, "reflectance_percent": {"450 nm": 46, "550 nm": 50, "633 nm": 55, "650 nm": 55}, "permittivity_at_633_nm": {"ε1": -1.8, "ε2": 19}, "dip_in_reflectance": {"wavelength_nm": 420, "reflectance_percent": 44}, "interband_ε2": {"0.5 eV": 81, "0.75 eV": 49, "1 eV": 29, "1.25 eV": 25, "1.5 eV": 24, "2 eV": 19, "3 eV": 12, "5 eV": 8.9}, "plasmonic_quality_−ε1/ε2_at_633_nm": 0.09, "colour_CIELAB": {"L*": 77, "a*": 2, "b*": 5, "C*": 5}, "sunlight_absorbed_by_an_opaque_piece_percent": 43, "daylight_through_a_10_nm_film_percent": 27, "width_of_hyperbolic_range_eV": 0.0, "absorption_of_a_small_sphere_in_water_um2_per_um3": {"400 to 700 nm": 17, "700 to 1350 nm": 5.6}, "mean_interband_ε2_from_800_to_2500_nm": 38}, "structure": {"cell": {"a": 4.026, "c": 5.478}, "sites": [["Cr", "1a", 0, 0, 0], ["Ni", "1b", 0, 0, 0.5], ["Sb", "2d", "1/3", "2/3", 0.2815]], "relaxed_in": "r²SCAN", "starting_structure": "a calculated one from the Alexandria database"}, "ground_state": {"method": "r²SCAN", "program": "dft", "energy_above_hull_meV_per_atom": 44, "magnetic_order": "antiferromagnetic"}, "notes_on_the_results": {"notes": ["The free electrons' plasma energy is 3.70 eV (4.1 across c and 2.8 along c). The plasmon is given for light polarised across c, where the crystal conducts best. That polarisation's ε₁ first rises through zero at 1.38 eV, but with an ε₂ of 23 that is too damped to count as a plasmon. The lowest zero that is sharp, or has little loss, is the plasmon at 16.57 eV.", "For light polarised across c, the ε₂ of the transitions between bands is already over 1 at 0.3 eV, the lowest energy that is looked at, so no onset is given. A clear window, in which it stays under 1 just above the plasmon, is looked for only where the plasmon lies under 5 eV.", "At 633 nm, depending on the polarisation, it reflects 56% across c and 51% along c, a contrast of 5 points.", "The absorption of a small sphere of it in water has no strong, clear peak between 0.5 and 5 eV, but rises to 60 μm² per μm³ by 5 eV. The sphere's plasmon needs ε₁ near −3.5 and a small ε₂.", "From 2.42 eV to 3.15 eV, ε₁ is negative for one polarisation and positive for another, and that is the widest of several such stretches. But to count as hyperbolic it has to be larger in size than ε₂ in both, and no such range is 0.05 eV wide. Within that stretch it comes nearest at 2.60 eV, where ε is −3.9 + 15i across c and 3.2 + 11i along c."]}, "run_times": {"this_property": ["r²SCAN single point with independent-particle optics (8 atoms, 1,734 k-points, 128 bands, k·p interpolation between the k-points, spin-polarised): 2.9 min on 16 vCPUs (Intel Xeon)."]}}